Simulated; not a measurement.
{"property": "binding energies and charge levels of a defect pair", "host": "wurtzite AlN", "formula": "AlN", "space_group": "P6_3mc", "defect": "Ca on a site of Al next to Ge on a site of Al", "symbol": "Ca_Al–Ge_Al", "method": "The defects' values and the gaps are calculated by DFT, and not measured. The main ones are the hybrid HSE06's, with PBE0's and r²SCAN's beside them where those were obtained. The program is the DFT code, a plane-wave PAW code, at 420 eV, with one mean-value k-point in each supercell. In every functional the cell is held at r²SCAN's lattice, and the host's sites and the distances between them are r²SCAN's. At each charge r²SCAN relaxed many starts in the small cell (sites, bonds made or broken, spins and random moves), and the best of those in the main cell. HSE06 then relaxed the best few at the charges that might be stable, with further starts where a carrier might settle on one atom. PBE0, whose gap is wider, relaxed HSE06's lowest states again. Charged cells have Kumagai and Oba's correction (Phys. Rev. B 89, 195205), by our own code, with the static permittivity. Band edges are the perfect crystal's in the same functional, a hybrid's from a coarse mesh plus r²SCAN's change to a fine one, and they aren't shifted to the measured gap. As a check of the size, r²SCAN's lowest structures were relaxed again in the large cell. There is no spin–orbit coupling, dispersion term or vibrational energy. Each run's spin is collinear and fixed. Open shells with no net spin were tried only on dangling bonds in a covalent crystal, or where some moments had turned over by themselves. Holes on separate anions were mostly tried only with parallel spins, so their net spin is undecided.", "known_error": "Against 60 measured levels of pairs, most of them in Si and none a deep one in an oxide, this method's HSE06 missed by 0.09 eV on average and by at most 0.42, so close levels or spins may be in the wrong order, and 14 of the 60 came out metastable or at or beyond a band's edge. Against 18 measured binding energies HSE06 missed by 0.21 eV on average and by at most 0.74, nearly always binding too strongly. Other functionals' values weren't checked against measurements. Levels in wide-gap oxides and nitrides are probably less sure, since they move with the share of exact exchange. The large cell moved about 95% of r²SCAN's levels and bindings by 0.09 eV or less, though it tends to move a layered host's further. Searching 61 defects again, with three times the random moves, found a lower state in HSE06 for 5 of them, by 0.2 to 0.5 eV, and at 7 of 183 stable charges.", "definitions": "The two parts are nearest neighbours of their kinds of site, and an interstitial lies beside its partner or on an atom beside it. A binding energy is the separate parts' energy less the pair's, so it's positive where they attract. At a fixed charge the parts share it in the cheapest way that their counted states allow, which may leave a hole (h⁺) or an electron (e⁻) to the crystal. At a given Fermi level each has its own stable charge, and electrons come and go at that level. A neutral defect is the lowest of its neutral state and its charged ones with their carriers given to the crystal, at the band's edge or self-trapped. Each charge has the lowest sites, shape and spin that were found for it, so a level may join states on unlike sites. Levels are thermodynamic. Stable charges, structures and unlabelled values are HSE06's. A level at or just beyond an edge is of a localised state, and may lie inside the real gap, above all where HSE06's is too narrow. Another functional's values are for the same charges, from its own valence band, and may lie outside its own gap. They're left out where no such state was obtained in it, or its lowest isn't counted. A state isn't counted if a carrier has over 30% of its weight spread on the far half of the atoms, so shallow, hydrogen-like levels are missing, and such a donor or acceptor shows as charged across the gap. Nor is one in which the host breaks down at an extreme charge, by joining its anions with more holes than the parts bring or by further atoms leaving their sites, though most that have a milder charge's shape do count, as do most pairs with v_O at +2. Such states weren't searched in full. A state's energy is its cell's less the perfect cell's, with its electrons exchanged at the valence band's top and no reservoir for its atoms. Its nearest atoms are in Å from its middle. An atom's moment is the spin in its share of the cell, which can be a neighbour's dangling bond's. A small v is a vacancy.", "notes_with_values_in_HSE06_unless_they_name_another_method": [], "band_gap_eV": {"HSE06": 5.6, "PBE0": 6.32, "r2SCAN": 4.88}, "binding_energies": {"at_fixed_charge": [{"reaction": "Ca_Al(+1) + Ge_Al(+1) → Ca_Al–Ge_Al(+2)", "binding_eV": {"HSE06": -0.14, "PBE0": -0.14, "r2SCAN": -0.16, "r2SCAN_in_the_large_cell": -0.15}}, {"reaction": "Ca_Al(0) + Ge_Al(+1) → Ca_Al–Ge_Al(+1)", "binding_eV": {"HSE06": 0.22, "PBE0": 0.22, "r2SCAN": 0.19, "r2SCAN_in_the_large_cell": 0.2}}, {"reaction": "Ca_Al(-1) + Ge_Al(+1) → Ca_Al–Ge_Al(0)", "binding_eV": {"HSE06": 0.59, "PBE0": 0.59, "r2SCAN": 0.59, "r2SCAN_in_the_large_cell": 0.58}}, {"reaction": "Ca_Al(-1) + Ge_Al(-1) → Ca_Al–Ge_Al(-2)", "binding_eV": {"HSE06": -0.15, "PBE0": -0.15, "r2SCAN": -0.14, "r2SCAN_in_the_large_cell": -0.11}}], "by_fermi_level_in_HSE06": [{"fermi_level": "the valence band's top", "reaction": "Ca_Al(+1) + Ge_Al(+1) → Ca_Al–Ge_Al(+2)", "binding_eV": {"HSE06": -0.14}}, {"fermi_level": "mid-gap", "reaction": "Ca_Al(-1) + Ge_Al(+1) → Ca_Al–Ge_Al(0)", "binding_eV": {"HSE06": 0.59}}, {"fermi_level": "the conduction band's bottom", "reaction": "Ca_Al(-1) + Ge_Al(-1) → Ca_Al–Ge_Al(-2)", "binding_eV": {"HSE06": -0.15}}], "between_neutral_defects_in_HSE06": {"binding_eV": {"HSE06": 4.8}, "with_their_carriers_in_the_crystal": []}, "further_apart_in_r2SCAN": {"charge": 0, "about": "Some pairings beyond nearest neighbours, on the nearest pair's kinds of site, each relaxed once at its spin, with no search. A negative energy means that it's bound more strongly.", "pairings": [{"sites_apart_Å": 4.37, "energy_above_the_nearest_pair_eV": {"r2SCAN": 0.19}}, {"sites_apart_Å": 4.37, "energy_above_the_nearest_pair_eV": {"r2SCAN": 0.2}}, {"sites_apart_Å": 4.37, "energy_above_the_nearest_pair_eV": {"r2SCAN": 0.22}}]}}, "stable_charges_in_HSE06": [2, 1, 0, -2], "charge_transition_levels": [{"transition": "(+2/+1)", "above_valence_band_eV": {"HSE06": 0.1, "PBE0": 0.47, "r2SCAN": -0.32, "r2SCAN_in_the_large_cell": -0.28}, "below_conduction_band_in_HSE06_eV": 5.5}, {"transition": "(+1/0)", "above_valence_band_eV": {"HSE06": 0.66, "PBE0": 1.03, "r2SCAN": 0.2, "r2SCAN_in_the_large_cell": 0.19}, "below_conduction_band_in_HSE06_eV": 4.94}, {"transition": "(0/-2)", "above_valence_band_eV": {"HSE06": 5.14, "PBE0": 5.52, "r2SCAN": 4.52, "r2SCAN_in_the_large_cell": 4.5}, "below_conduction_band_in_HSE06_eV": 0.46}], "levels_of_metastable_charges_between": [{"transition": "(0/-1)", "above_valence_band_eV": {"HSE06": 5.52, "r2SCAN": 4.85}, "below_conduction_band_in_HSE06_eV": 0.08}, {"transition": "(-1/-2)", "above_valence_band_eV": {"HSE06": 4.76, "r2SCAN": 4.19}, "below_conduction_band_in_HSE06_eV": 0.84}], "parts_alone": {"Ca_Al": {"stable_charges_in_HSE06": [1, 0, -1], "charge_transition_levels": [{"transition": "(+1/0)", "above_valence_band_eV": {"HSE06": 0.46, "PBE0": 0.83, "r2SCAN": 0.04, "r2SCAN_in_the_large_cell": 0.06}, "below_conduction_band_in_HSE06_eV": 5.14}, {"transition": "(0/-1)", "above_valence_band_eV": {"HSE06": 1.03, "PBE0": 1.4, "r2SCAN": 0.59, "r2SCAN_in_the_large_cell": 0.57}, "below_conduction_band_in_HSE06_eV": 4.57}]}, "Ge_Al": {"stable_charges_in_HSE06": [1, -1], "charge_transition_levels": [{"transition": "(+1/-1)", "above_valence_band_eV": {"HSE06": 4.77, "PBE0": 5.15, "r2SCAN": 4.16, "r2SCAN_in_the_large_cell": 4.16}, "below_conduction_band_in_HSE06_eV": 0.83}], "levels_of_metastable_charges_between": [{"transition": "(+1/0)", "above_valence_band_eV": {"HSE06": 5.24, "PBE0": 5.63, "r2SCAN": 4.56, "r2SCAN_in_the_large_cell": 4.56}, "below_conduction_band_in_HSE06_eV": 0.36}, {"transition": "(0/-1)", "above_valence_band_eV": {"HSE06": 4.3, "PBE0": 4.67, "r2SCAN": 3.76, "r2SCAN_in_the_large_cell": 3.75}, "below_conduction_band_in_HSE06_eV": 1.3}]}}, "states": [{"method": "HSE06", "charge": 3, "stable_for_fermi_levels_eV": null, "net_spin_μB": 3, "structure": "One Ca lies on a 4-fold site of Al, with 5 N at 2.19 to 2.88 Å. One Ge lies on a 4-fold site of Al, with 4 N at 1.83 to 1.88 Å. Those two atoms are 3.29 Å apart. Its largest moments, in μB, are 0.74 on N, 0.74 on N, 0.70 on N and 0.16 on Ca.", "energy_eV": {"HSE06": -5032.487}, "of_which_Kumagai_Oba_correction_eV": 2.091}, {"method": "HSE06", "charge": 2, "stable_for_fermi_levels_eV": [0.0, 0.1], "net_spin_μB": 2, "structure": "One Ca lies on a 4-fold site of Al, with 5 N at 2.16 to 2.81 Å. One Ge lies on a 4-fold site of Al, with 4 N at 1.84 to 1.88 Å. Those two atoms are 3.29 Å apart. Its largest moments, in μB, are 0.75 on N, 0.75 on N and 0.11 on Ca.", "energy_eV": {"HSE06": -5033.024}, "of_which_Kumagai_Oba_correction_eV": 1.007, "nearest_atoms": ["Ca 0.00 -0.95 -1.35", "Ge 0.00 0.95 1.35", "N 0.00 -0.84 0.91", "N -1.53 1.83 0.74", "N 1.53 1.83 0.74", "N 0.00 0.96 3.23", "N 0.00 1.16 -1.83", "N -1.90 -1.95 -1.90", "N 1.90 -1.95 -1.90"], "next_state_found": {"method": "HSE06", "higher_by_eV": {"HSE06": 0.11}, "net_spin_μB": 2, "structure": "One Ca lies on a 4-fold site of Al, with 4 N at 2.16 to 2.26 Å. One Ge lies on a 4-fold site of Al, with 4 N at 1.83 to 1.90 Å. Those two atoms are 3.16 Å apart. Its largest moments, in μB, are 0.74 on N, 0.71 on N and 0.10 on Ca."}}, {"method": "HSE06", "charge": 1, "stable_for_fermi_levels_eV": [0.1, 0.66], "net_spin_μB": 1, "structure": "One Ca lies on a 4-fold site of Al, with 5 N at 2.17 to 2.90 Å. One Ge lies on a 4-fold site of Al, with 4 N at 1.81 to 1.88 Å. Those two atoms are 3.25 Å apart. Its largest moments, in μB, are 0.76 on N.", "energy_eV": {"HSE06": -5032.926}, "of_which_Kumagai_Oba_correction_eV": 0.316, "nearest_atoms": ["Ca -1.63 -0.01 -0.05", "Ge 1.63 0.01 0.05", "N 0.27 -0.99 -0.62", "N 3.17 -0.85 -0.54", "N 1.59 1.80 -0.54", "N 1.60 0.03 1.93", "N -1.52 2.08 -0.62", "N -3.45 -1.08 -0.69", "N -1.52 0.03 2.17"], "next_state_found": {"method": "HSE06", "higher_by_eV": {"HSE06": 0.09}, "net_spin_μB": 1, "structure": "One Ca lies on a 4-fold site of Al, with 5 N at 2.16 to 2.90 Å. One Ge lies on a 4-fold site of Al, with 4 N at 1.81 to 1.89 Å. Those two atoms are 3.19 Å apart. Its largest moments, in μB, are 0.75 on N."}}, {"method": "HSE06", "charge": 0, "stable_for_fermi_levels_eV": [0.66, 5.14], "net_spin_μB": 0, "structure": "One Ca lies on a 4-fold site of Al, with 4 N at 2.18 to 2.23 Å. One Ge lies on a 4-fold site of Al, with 4 N at 1.81 to 1.89 Å. Those two atoms are 3.18 Å apart.", "energy_eV": {"HSE06": -5032.264}, "of_which_Kumagai_Oba_correction_eV": 0, "nearest_atoms": ["Ca -1.59 0.01 -0.02", "Ge 1.59 -0.01 0.02", "N 0.26 -1.03 -0.66", "N 3.13 -0.87 -0.56", "N 1.54 1.78 -0.56", "N 1.55 0.01 1.91", "N -3.38 -1.04 -0.67", "N -1.56 2.10 -0.66", "N -1.56 0.01 2.21"], "next_state_found": {"method": "HSE06", "higher_by_eV": {"HSE06": 0.07}, "net_spin_μB": 0, "structure": "One Ca lies on a 4-fold site of Al, with 5 N at 2.18 to 2.92 Å. One Ge lies on a 4-fold site of Al, with 4 N at 1.82 to 1.88 Å. Those two atoms are 3.20 Å apart."}}, {"method": "HSE06", "charge": -1, "stable_for_fermi_levels_eV": null, "net_spin_μB": 1, "structure": "One Ca lies on a 4-fold site of Al, with 5 N at 2.19 to 2.96 Å. One Ge lies on a 4-fold site of Al, with 4 N at 1.88 to 2.01 Å. Those two atoms are 3.28 Å apart. Its largest moments, in μB, are 0.29 on Ge, 0.16 on N, 0.15 on N and 0.13 on N.", "energy_eV": {"HSE06": -5026.744}, "of_which_Kumagai_Oba_correction_eV": 0.059}, {"method": "HSE06", "charge": -2, "stable_for_fermi_levels_eV": [5.14, 5.6], "net_spin_μB": 0, "structure": "One Ca lies on a 4-fold site of Al, with 4 N at 2.20 to 2.24 Å. One Ge lies on a 4-fold site of Al, with 3 N at 1.90 to 2.04 Å. Those two atoms are 3.09 Å apart. Of the host's other atoms, these have drawn together: Al–N from 3.08 to 1.97 Å.", "energy_eV": {"HSE06": -5021.986}, "of_which_Kumagai_Oba_correction_eV": 0.5, "nearest_atoms": ["Ca -1.54 0.00 -0.03", "Ge 1.54 0.00 0.03", "N 0.22 -1.06 -0.83", "N 3.12 -0.91 -0.73", "N 1.46 1.89 -0.74", "N -1.62 2.09 -0.69", "N -3.40 -1.00 -0.70", "N -1.63 0.02 2.20", "N 1.46 0.02 2.80"], "next_state_found": {"method": "HSE06", "higher_by_eV": {"HSE06": 0.13}, "net_spin_μB": 0, "structure": "One Ca lies on a 4-fold site of Al, with 4 N at 2.19 to 2.25 Å. One Ge lies on a 4-fold site of Al, with 3 N at 1.95 to 2.02 Å. Those two atoms are 3.28 Å apart. Of the host's other atoms, these have drawn together: N–Al from 3.08 to 2.00 Å."}}, {"method": "HSE06", "charge": -3, "stable_for_fermi_levels_eV": null, "net_spin_μB": 1, "structure": "One Ca lies on a 4-fold site of Al, with 4 N at 2.21 to 2.25 Å. One Ge lies 0.30 Å from a 4-fold site of Al, with 3 N at 1.96 to 2.43 Å. Those two atoms are 2.90 Å apart. Of the host's other atoms, these have drawn together: N–Al from 3.08 to 1.97 Å. Its largest moments, in μB, are 0.38 on Ge and 0.12 on N.", "energy_eV": {"HSE06": -5015.798}, "of_which_Kumagai_Oba_correction_eV": 1.234}, {"method": "HSE06", "charge": -4, "stable_for_fermi_levels_eV": null, "net_spin_μB": 0, "structure": "One Ca lies on a 4-fold site of Al, with 4 N at 2.21 to 2.26 Å. One Ge lies 0.45 Å from a 4-fold site of Al, with 3 N at 2.00 to 2.58 Å. Those two atoms are 2.87 Å apart. Of the host's other atoms, these have drawn together: N–Al from 3.08 to 1.97 Å.", "energy_eV": {"HSE06": -5009.592}, "of_which_Kumagai_Oba_correction_eV": 2.354}], "search": {"charges_tried": [-4, -3, -2, -1, 0, 1, 2, 3, 4], "r2SCAN_relaxations_in_the_small_cell": 457, "r2SCAN_relaxations_in_the_main_cell": 57, "HSE06_relaxations": 37}, "host_crystal": {"lattice": "relaxed in r²SCAN", "primitive_cell_Å": ["3.1066 0.0000 0.0000", "-1.5533 2.6904 0.0000", "0.0000 0.0000 4.9785"], "atoms_Å": ["Al 0.0000 1.7936 0.0010", "Al 1.5533 0.8968 2.4902", "N 0.0000 1.7936 1.9008", "N 1.5533 0.8968 4.3900"], "static_permittivity_in_r2SCAN_xx_yy_zz": [7.7, 7.7, 9.1], "supercells": {"small": {"atoms": 72, "nearest_image_Å": 9.6}, "main": {"atoms": 160, "nearest_image_Å": 12.4, "matrix": [[-4, 0, 0], [1, -2, 2], [2, 5, 0]], "k_point": [0.188, 0.145, 0.25]}, "large": {"atoms": 320, "nearest_image_Å": 15.9}}}, "run_times": ["search of many r²SCAN relaxations, four at a time, in the small cell, 13 runs (72 atoms): 455 to 908 s each on 16 vCPUs (AMD EPYC).", "r²SCAN relaxation, in the main cell, 61 runs: 26 to 227 s each on 8 vCPUs (AMD EPYC, Intel Xeon).", "HSE06 band edges, in the primitive cell (4 atoms): 8 s on 32 vCPUs (AMD EPYC).", "r²SCAN band edges, in the primitive cell, 2 runs (4 atoms): 6 to 10 s each on 32 vCPUs (AMD EPYC).", "HSE06 relaxation, in the main cell, 38 runs: 5 to 12 s each on one H100.", "r²SCAN relaxation, in the large cell: 29 s on 32 vCPUs (AMD EPYC).", "r²SCAN relaxation, in the large cell, 4 runs: 5 to 7 s each on one H100.", "PBE0 relaxation, in the main cell, 5 runs: 4 to 7 s each on one H100.", "PBE0 band edges, in the primitive cell (4 atoms): 9 s on 32 vCPUs (AMD EPYC)."]}